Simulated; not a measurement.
{"formula": "La2Ir3PtSb4", "space_group": "P-4m2", "property": "relaxed structure and formation energy", "method": {"name": "r²SCAN", "program": "our DFT code", "known_error": "On compounds other than oxides and halides in our tests, it missed measured formation enthalpies by 0.06 eV per atom and volumes by 1.6% on average. Its competing phases and elements may have used any of our builds. Put on one zero, their energies agreed within 0.13 meV per atom in nine of ten, but about one magnetic run in fifty ended in another state."}, "notes": ["A learned potential took the relaxation's first steps, and DFT finished it. No distortion of lower symmetry was looked for, except any that an order of spins or orbitals brings, so the crystal may be unstable against one.", "The values with spin–orbit coupling rest on a further run, with no atom moved. All the others leave it out. In our tests on six compounds, our DFT code and VASP differed by 0.01 eV per atom on average in the coupling's effect on the formation energy.", "The hull is built from a list of measured and predicted phases of these elements, in the same method. Most of those were relaxed by a learned potential and then loosely by DFT, which in a few left the potential's cell as it was.", "In our tests the cohesive energies of 22 transition metals missed by 0.4 eV per atom on average, and a compound carries its elements' errors in proportion.", "The states at the Fermi level are averaged over about 0.1 eV.", "A label such as Ir1 counts that element's sites, in the structure's order.", "The formation energy is relative to double hcp La, fcc Ir, fcc Pt and rhombohedral Sb.", "Our list of phases has no other structure of this formula, so none was compared."], "structure": {"cell": {"a": 4.644, "c": 10.286}, "sites": [["La", "2g", 0, 0.5, 0.2467], ["Ir", "1a", 0, 0, 0], ["Ir", "2g", 0, 0.5, 0.6177], ["Pt", "1b", 0.5, 0.5, 0], ["Sb", "1c", 0.5, 0.5, 0.5], ["Sb", "1d", 0, 0, 0.5], ["Sb", "2g", 0, 0.5, 0.8696]], "relaxed_in": "r²SCAN", "before_relaxation": {"source": "a calculated one from the Alexandria database", "space_group": "P-4m2", "cell": {"a": 4.657, "c": 10.372}, "sites": [["La", "2g", 0, 0.5, 0.2449], ["Ir", "1a", 0, 0, 0], ["Ir", "2g", 0, 0.5, 0.6191], ["Pt", "1b", 0.5, 0.5, 0], ["Sb", "1c", 0.5, 0.5, 0.5], ["Sb", "1d", 0, 0, 0.5], ["Sb", "2g", 0, 0.5, 0.8687]]}}, "values": {"formation_energy_eV_per_atom": -0.812, "energy_above_hull_meV_per_atom": 42, "cohesive_energy_eV_per_atom": 5.32, "band_gap_eV": 0.0, "states_at_fermi_level_per_eV_per_atom": 0.58, "unenhanced_sommerfeld_coefficient_mJ_per_K2_per_mol_of_atoms": 1.37, "density_g_per_cm3": 11.5, "volume_Å3_per_atom": 22.18, "magnetic_order": "none", "formation_energy_with_spin_orbit_eV_per_atom": -0.789, "band_gap_with_spin_orbit_eV": 0.0, "states_at_fermi_level_with_spin_orbit_per_eV_per_atom": 0.6, "dimensions_of_bonding": 3, "is_polar": false, "nearest_neighbours_Å": {"Ir–Sb": 2.59, "Pt–Sb": 2.68, "La–Ir": 3.44}, "neighbours": {"La": "6 Ir (2 at 3.44 and 4 at 3.57 Å), 2 Pt at 3.44 Å and 8 Sb at 3.49 Å [1 more Sb at 3.88 Å]", "Ir1": "4 Sb at 2.68 Å, 4 Pt at 3.28 Å and 4 La at 3.44 Å", "Ir2": "5 Sb (1 at 2.59 and 4 at 2.62 Å) and 4 La at 3.57 Å", "Pt": "4 Sb at 2.68 Å, 4 Ir at 3.28 Å and 4 La at 3.44 Å", "Sb1 and Sb2": "4 Ir at 2.62 Å, 4 Sb at 3.28 Å and 4 La at 3.49 Å", "Sb3": "3 Ir (1 at 2.59 and 2 at 2.68 Å), 2 Pt at 2.68 Å and 4 La at 3.49 Å [1 more La at 3.88 Å]"}, "lowest_mixture_of_other_formulas": [{"formula": "La2Ir3Sb4", "space_group": "Pnma", "share_of_atoms": 0.45, "formation_energy_eV_per_atom": -0.86, "structure_is_from": "the Materials Project"}, {"formula": "LaPtSb", "space_group": "P6_3mc", "share_of_atoms": 0.3, "formation_energy_eV_per_atom": -1.339, "structure_is_by_analogy": true}, {"formula": "IrSb2", "space_group": "P2_1/c", "share_of_atoms": 0.15, "formation_energy_eV_per_atom": -0.434, "structure_is_from": "the Materials Project"}, {"formula": "Ir", "share_of_atoms": 0.1}], "energy_above_that_mixture_meV_per_atom": 42}, "notes_on_the_results": {"notes": ["No lower state came from starting with parallel or opposed spins."]}, "run_times": {"relaxation_and_ground_state": ["The learned potential PET-MAD, first guess at the structure, which DFT may not use (10 atoms): 14 s on 4 vCPUs (AMD EPYC).", "Our DFT code, r²SCAN single point, 8 runs: from 14 s (10 atoms, 144 k-points, light settings) to 73 s (20 atoms, 72 k-points, spin-polarised, light settings) on 4 vCPUs (AMD EPYC), summing to 4.4 min.", "Our DFT code, r²SCAN single point (20 atoms, 72 k-points, spin-polarised, light settings): 24 s on 16 vCPUs (AMD EPYC).", "Our DFT code, r²SCAN relaxation, 2 runs (10 atoms, 5 steps): 12 s (192 k-points) and 18 s (384 k-points) on 16 vCPUs (AMD EPYC).", "Our DFT code, r²SCAN single point with band energies (10 atoms, 196 k-points, bands at 121 k-points): 13 s on 16 vCPUs (AMD EPYC).", "Our DFT code, r²SCAN single point with density of states (10 atoms, 147 k-points, 1,176-point k-mesh for the density of states): 17 s on 16 vCPUs (AMD EPYC).", "Our DFT code, r²SCAN+SOC single point with density of states (10 atoms, 147 k-points, 1,176-point k-mesh for the density of states): 43 s on 16 vCPUs (AMD EPYC).", "Together these used 52 vCPU-minutes."]}}